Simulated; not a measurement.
{"formula": "Tb10Mn13C18", "space_group": "I-43m", "property": "relaxed structure and formation energy", "method": {"name": "r²SCAN", "program": "our DFT code", "known_error": "On magnetic metals in our tests, it missed measured formation enthalpies by 0.08 eV per atom and volumes by 2% on average. Its competing phases and elements may have used any of our builds. Put on one zero, their energies agreed within 0.13 meV per atom in nine of ten, but about one magnetic run in fifty ended in another state."}, "notes": ["A learned potential took the relaxation's first steps, and DFT finished it. No distortion of lower symmetry was looked for, except any that an order of spins or orbitals brings, so the crystal may be unstable against one.", "The hull is built from a list of measured and predicted phases of these elements, in the same method. Most of those were relaxed by a learned potential and then loosely by DFT, which in a few left the potential's cell as it was.", "A label such as Tb1 counts that element's sites, in the structure's order.", "Our list of phases has no other structure of this formula, so none was compared.", "Tb is calculated as trivalent, with its 4f electrons held in the core, so their moment and levels are left out. Its PAW file is pslibrary's, regenerated with an added f projector that was set by agreement with VASP.", "Holding 4f in the core leaves false steps in formation energy from one lanthanide to the next. The energy above the hull mostly cancels these steps. A frozen 4f shell overstates the lanthanides' contraction.", "r²SCAN can give a metal moments that are too large, or that the real one lacks, and can choose the wrong order."], "caution": "Some of these results are doubtful; see the notes after them.", "values": {"formation_energy_eV_per_atom": -0.363, "energy_above_hull_meV_per_atom": 0, "band_gap_eV": 0.0, "states_at_fermi_level_per_eV_per_atom": 0.1, "unenhanced_sommerfeld_coefficient_mJ_per_K2_per_mol_of_atoms": 0.23, "density_g_per_cm3": 7.91, "volume_Å3_per_atom": 12.91, "magnetic_order_without_4f_moments": "ferrimagnetic", "kind_of_order_is_decided_in_this_method": false, "net_moment_without_4f_moments_μB_per_formula_unit": 5.03, "dimensions_of_bonding": 3, "is_polar": false, "nearest_neighbours_Å": {"C–C": 1.39, "Mn–C": 1.86, "Mn–Mn": 2.25, "Tb–C": 2.51}, "neighbours": {"Tb1": "6 C (3 at 2.59 and 3 at 2.67 Å), 10 Mn (3 at 3.14, 6 at 3.21 and 1 at 3.62 Å) and 6 Tb at 3.69 Å [TbC₆ octahedron, angles 72 to 110°]", "Tb2": "8 C (4 at 2.51 and 4 at 2.64 Å), 4 Mn at 3.09 Å and 8 Tb (4 at 3.60 and 4 at 3.69 Å)", "Mn1": "12 Mn at 2.90 Å and 4 Tb at 3.62 Å", "Mn2": "3 C (2 at 1.86 and 1 at 2.06 Å), 4 Mn (1 at 2.25, 2 at 2.65 and 1 at 2.90 Å) and 5 Tb (2 at 3.09, 1 at 3.14 and 2 at 3.21 Å)", "C1": "1 C at 1.39 Å, 2 Mn at 2.06 Å and 4 Tb at 2.64 Å", "C2": "2 Mn at 1.86 Å (91° apart) and 4 Tb (2 at 2.51, 1 at 2.59 and 1 at 2.67 Å)"}, "lowest_mixture_of_other_formulas": [{"formula": "Tb11Mn12C18", "space_group": "I-43m", "share_of_atoms": 0.647, "formation_energy_eV_per_atom": -0.382, "structure_is_by_analogy": true}, {"formula": "TbMnC2", "space_group": "Amm2", "share_of_atoms": 0.281, "formation_energy_eV_per_atom": -0.372, "structure_is_by_analogy": true}, {"formula": "Mn4C", "space_group": "Pm-3m", "share_of_atoms": 0.072, "formation_energy_eV_per_atom": -0.076, "structure_is_from": "our own calculations"}], "energy_above_that_mixture_meV_per_atom": -6}, "structure": {"cell": {"a": 10.191}, "sites": [["Tb", "8c", 0.205, 0.205, 0.205], ["Tb", "12d", 0.25, 0.5, 0], ["Mn", "2a", 0, 0, 0], ["Mn", "24g", 0.0781, 0.0781, 0.7377], ["C", "12e", 0.4318, 0, 0], ["C", "24g", 0.2433, 0.2433, 0.4612]], "relaxed_in": "r²SCAN", "before_relaxation": {"source": "a calculated one from the Materials Project", "space_group": "I-43m", "cell": {"a": 10.088}, "sites": [["Tb", "8c", 0.2037, 0.2037, 0.2037], ["Tb", "12d", 0.25, 0.5, 0], ["Mn", "2a", 0, 0, 0], ["Mn", "24g", 0.0771, 0.0771, 0.7463], ["C", "12e", 0.4303, 0, 0], ["C", "24g", 0.2424, 0.2424, 0.4594]]}}, "notes_on_the_results": {"notes": ["The states at the Fermi level are averaged over about 0.1 eV. Its bands overlap so little that this average may be what gives it most of them, so they and the Sommerfeld coefficient are only rough.", "Through its 6 C, Tb1 shares edges with 6 Tb and 3 Mn, and corners with 6 Tb (Tb–C–Tb 175°) and 6 Mn. Through its 8 C, Tb2 shares faces with 4 Tb, edges with 6 Tb and 4 Mn, and corners with 8 Mn. Through its 3 C, Mn2 shares edges with 3 Tb, and corners with 6 Tb and 3 Mn (Mn–C–Mn 66 to 91°).", "The formation energy is relative to hcp Tb (taken without spin, though weak 5d moments would lower that metal by about 20 meV per atom in r²SCAN with 4f frozen), antiferromagnetic δ-Mn (lower in r²SCAN than its usual form) and graphite.", "The relaxed crystal is itself among the listed phases, one from the Materials Project, and the Materials Project or the COD lists a sample in its space group.", "The magnetic order is undecided, since most of the net moment is that of Mn spins, alone or in chains or layers, on which the other spins' couplings largely cancel, and no order was obtained that differs only in that these alternate.", "In its magnetic order, a distortion shifts atoms by up to 0.06 Å, which is averaged out in the structure that is given.", "It has no gap, as the valence and conduction bands overlap, by at least 0.08 eV."]}, "run_times": {"relaxation_and_ground_state": ["The learned potential PET-OMat, first guess at the structure, which DFT may not use (41 atoms): 12 s on 4 vCPUs (AMD EPYC).", "Our DFT code, r²SCAN single point (41 atoms, 3×3×3 k-mesh, spin-polarised): 47 s on 4 vCPUs (AMD EPYC).", "Our DFT code, r²SCAN single point, 73 runs (spin-polarised): from 25 s (41 atoms, 5×5×5 k-mesh, light settings) to 6.2 min (82 atoms, 108 k-points) on 16 vCPUs, summing to 2.3 h.", "Our DFT code, r²SCAN relaxation, 14 runs (spin-polarised): from 55 s (41 atoms, 4×4×4 k-mesh, 8 steps) to 15 min (82 atoms, 48 k-points, 7 steps) on 16 vCPUs, summing to 62 min.", "Our DFT code, r²SCAN single point with band energies, 3 runs (41 atoms, 6×6×6 k-mesh, spin-polarised): from 98 s (bands at 16 k-points) to 3.0 min (bands at 92 k-points) on 16 vCPUs (AMD EPYC), summing to 7.0 min.", "Together these used 56 vCPU-hours."]}}